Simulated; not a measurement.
{"formula": "HoRhGe2", "space_group": "Immm", "property": "optical response and colour of a metal", "method": {"name": "r²SCAN", "program": "our DFT code", "known_error": "In our tests on 21 metals, its reflectance near 633 nm missed the measured one by 4 percentage points in the median, but by 19 to 28 in copper, TiN and AuAl₂, and in an earlier test by 38 in VN."}, "notes": ["The spectrum is that of independent particles, without local fields or spin–orbit coupling. The free electrons' damping isn't calculated, but taken as 0.1 eV. The transitions between bands are smeared by 0.1 eV, and their lifetimes, which would smooth peaks and dips, are left out.", "A reflectance is a flat surface's at normal incidence, and the colour is that of its mirror reflection in daylight. They and ε are means over polarisations. The film is free-standing and has that mean ε, and the sunlight is AM1.5G. The sphere is far smaller than the wavelength, and a value for a range is a mean over photon energy.", "The 4f electrons of Ho are held in the core, so every transition from or to them is missing.", "The lowest plasmon is taken as the first energy at which ε₁ rises through zero with an ε₂ under 2, or under 5 if that zero is sharp. The strongest peak of energy loss can lie far higher. Over 8 eV ε₁ often grazes zero, so the plasmon can be many eV wide, and another zero could have counted. Its energy hasn't been tested against measurement.", "The remaining notes are on the crystal's structure and ground state.", "Ho is calculated as trivalent, with its 4f electrons held in the core, so their moment and levels are left out. Its PAW file is pslibrary's, regenerated with an added f projector that was set by agreement with VASP."], "values": {"unscreened_plasma_energy_of_free_electrons_eV": 3.31, "least_unscreened_plasma_energy_over_polarisations_eV": 1.97, "polarisation_of_plasmon_and_onset": "along a", "lowest_plasmon_eV": 17.15, "interband_onset_eV": null, "reflectance_percent": {"450 nm": 46, "550 nm": 46, "633 nm": 46, "650 nm": 46}, "permittivity_at_633_nm": {"ε1": 5.0, "ε2": 16}, "interband_ε2": {"0.5 eV": 46, "0.75 eV": 29, "1 eV": 26, "1.25 eV": 22, "1.5 eV": 19, "2 eV": 16, "3 eV": 12, "5 eV": 10}, "colour_CIELAB": {"L*": 74, "a*": 0, "b*": 0, "C*": 0}, "sunlight_absorbed_by_an_opaque_piece_percent": 49, "daylight_through_a_10_nm_film_percent": 27, "width_of_hyperbolic_range_eV": 0.0, "absorption_of_a_small_sphere_in_water_um2_per_um3": {"400 to 700 nm": 14, "700 to 1350 nm": 6.6}, "mean_interband_ε2_from_800_to_2500_nm": 26}, "structure": {"cell": {"a": 4.248, "b": 8.832, "c": 15.838}, "sites": [["Ho", "4g", 0, 0.2352, 0], ["Ho", "4i", 0, 0, 0.2059], ["Rh", "8l", 0, 0.2483, 0.3538], ["Ge", "4i", 0, 0, 0.4215], ["Ge", "4j", 0.5, 0, 0.0774], ["Ge", "8l", 0, 0.3467, 0.1985]], "relaxed_in": "r²SCAN", "starting_structure": "a calculated one from the Open Quantum Materials Database"}, "ground_state": {"method": "r²SCAN", "program": "our DFT code", "energy_above_hull_meV_per_atom": 0, "magnetic_order_without_4f_moments": "none"}, "notes_on_the_results": {"notes": ["The free electrons' plasma energy is 3.31 eV (4.9 along a, 2.0 along b and 2.3 along c). The plasmon is given for light polarised along a, where the crystal conducts best. That polarisation's ε₁ first rises through zero at 1.35 eV, but with an ε₂ of 10 that is too damped to count as a plasmon. The lowest zero that is sharp, or has little loss, is the plasmon at 17.15 eV.", "For light polarised along a, the ε₂ of the transitions between bands is already over 1 at 0.3 eV, the lowest energy that is looked at, so no onset is given. A clear window, in which it stays under 1 just above the plasmon, is looked for only where the plasmon lies under 5 eV.", "At 633 nm, by axis, ε is 5.2 + 12i along a, 10 + 16i along b and −0.40 + 21i along c. Depending on the polarisation, it reflects 39% along a, 44% along b and 55% along c, a contrast of 15 points by the unrounded values.", "The absorption of a small sphere of it in water has no strong, clear peak between 0.5 and 5 eV, but rises to 47 μm² per μm³ by 5 eV. The sphere's plasmon needs ε₁ near −3.5 and a small ε₂.", "From 4.13 eV to 5.60 eV, ε₁ is negative for one polarisation and positive for another, and that is the widest of several such stretches. But to count as hyperbolic it has to be larger in size than ε₂ in both, and no such range is 0.05 eV wide. Within that stretch it comes nearest at 4.88 eV, where ε is 1.5 + 11i along a, −3.2 + 12i along b and 0.10 + 8.5i along c."]}, "run_times": {"this_property": ["Our DFT code, r²SCAN single point with independent-particle optics (16 atoms, 225 k-points, 241 bands, k·p interpolation between the k-points): 81 s on 16 vCPUs (AMD EPYC)."]}}